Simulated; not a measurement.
{"formula": "C2H6ClCuSe", "space_group": "P2_1/c", "property": "effective masses", "method": {"name": "r²SCAN+rVV10 without spin–orbit coupling or phonons, as the bare bands' conductivity masses, averaged over each edge's carriers at 300 K", "program": "The DFT code and BoltzTraP2 26.3.1", "known_error": "We have no test on bands as narrow as its holes', whose masses depend strongly on the functional, and whose real carriers often hop as small polarons, while in our tests the electrons' masses of 12 semiconductors were 8% off HSE06's."}, "notes": ["The layers lie in the bc plane.", "A carrier's mass is the harmonic mean over directions.", "The distance to the next band is the least at one k-point, among the states within 0.1 eV of the edge.", "Coordinates of k are in the reciprocal axes of the conventional cell.", "The remaining notes are on the crystal's structure and ground state.", "r²SCAN binds monovalent Cu in halides too weakly against divalent Cu and the metal, by 0.3 to 0.5 eV for each Cu atom in our tests against measurement. So it makes the real CuCl, CuBr and CuI unstable, and halides with less Cu too stable.", "r²SCAN+rVV10 puts Cu's and Ag's filled d levels too high, so such a compound's gap is typically 0.6 to 1.1 eV too narrow, and can close."], "caution": "Some of these results are doubtful; see the notes after them.", "structure": {"cell": {"a": 7.011, "b": 6.712, "c": 10.865, "beta": 93.98}, "sites": [["Cu", "4e", -0.0041, 0.053, 0.1214], ["C", "4e", 0.2291, 0.1191, 0.3947], ["C", "4e", 0.382, 0.125, 0.7065], ["H", "4e", 0.109, 0.0967, 0.4514], ["H", "4e", 0.2769, 0.5221, 0.859], ["H", "4e", 0.3553, 0.5038, 0.1469], ["H", "4e", 0.3436, 0.1999, 0.4458], ["H", "4e", 0.4457, 0.2467, 0.6572], ["H", "4e", 0.4695, 0.0847, 0.7895], ["Se", "4e", 0.1338, 0.2096, 0.7589], ["Cl", "4e", 0.2381, 0.6314, 0.5299]], "relaxed_in": "r²SCAN+rVV10", "starting_structure": "a calculated one from the Materials Project"}, "values": {"electron_mass_mₑ": 1.7, "electron_masses_by_direction_mₑ": {"at 24° from [10−1]": 1.2, "along b": 1.3, "along [101]": 5.5}, "electron_mass_within_layers_mₑ": 1.7, "electron_density_of_states_mass_mₑ": 2.0, "effective_density_of_conduction_states_at_300_K_per_cm3": 7.3e+19, "conduction_bottom_at": "Γ", "distance_to_the_next_conduction_band_eV": 0.09, "hole_mass_mₑ": 14, "hole_masses_by_direction_mₑ": {"at 10° from c": 11, "at 10° from the normal to the bc plane": 14, "along b": 19}, "hole_mass_within_layers_mₑ": 14, "hole_density_of_states_mass_mₑ": 14, "effective_density_of_valence_states_at_300_K_per_cm3": 1.3e+21, "valence_top_at": "near k = (0.5, 0.24, 0)", "distance_to_the_next_valence_band_eV": 0.0}, "ground_state": {"method": "r²SCAN+rVV10", "program": "dft", "energy_above_hull_meV_per_atom": 66, "magnetic_order": "none"}, "notes_on_the_results": {"notes": ["HSE06 puts the valence top at zone-boundary point k = (0.5, 0, 0), so the holes' masses may differ from these."]}, "run_times": {"this_property": ["r²SCAN+rVV10 single point with band energies, 7 runs (44 atoms, 24 k-points): from 8 s (bands at 1 k-point) to 46 s (bands at 320 k-points) on 16 vCPUs (AMD EPYC), summing to 3.4 min.", "BoltzTraP2, band interpolation and Boltzmann transport (44 atoms, 10 bands, 694 irreducible k-points): 14 s on 4 vCPUs (AMD EPYC).", "Together these used 55 vCPU-minutes."]}}